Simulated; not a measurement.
{"formula": "Zr", "space_group": "P6_3/mmc", "property": "sound speeds, the Debye temperature, and rough estimates of the thermal conductivity", "method": {"name": "Christoffel's equation for sound, starting from the crystal as relaxed in optB88-vdW", "program": "VASP 6.6.1", "run_in": "optB88-vdW", "by_quantity": ["Debye temperature, longitudinal speed of sound, transverse speed of sound: optB88-vdW, from the elastic constants"], "in_general": "The elastic constants, from strained cells in the ground state's own method, give the speeds and the Debye temperature. Cahill's model gives the conductivity of a glass, and Slack's formula a rough one for the crystal, with no scattering calculated and the anharmonicity guessed from Poisson's ratio. In our test on 51 measured crystals, with r²SCAN's elastic constants, Slack's was typically off by a factor of 2.6, either way. The ground state's own program gives the stresses. Our own scripts fit the elastic constants to them, and apply the published formulas."}, "values": {"longitudinal_sound_speed_of_a_polycrystal_in_km/s": 4.6, "shear_sound_speed_of_a_polycrystal_in_km/s": 2.2, "Debye_mean_of_the_sound_speeds_in_km/s": 2.46, "highest_sound_speed_in_any_direction_in_km/s": 5.02, "lowest_sound_speed_in_any_direction_in_km/s": 1.85, "acoustic_impedance_of_a_polycrystal_in_MRayl": 30.2, "Debye_temperature_from_the_elastic_constants_in_K": 257, "least_lattice_thermal_conductivity_at_300_K_by_Cahill's_model_in_W/(m_K)": 0.58, "lattice_thermal_conductivity_at_300_K_by_Slack's_formula_in_W/(m_K)": null}, "structure": {"cell": {"a": 3.216, "c": 5.156}, "sites": [["Zr", "2c", "1/3", "2/3", 0.25]], "relaxed_in": "optB88-vdW", "starting_structure": "a measured one from the Crystallography Open Database"}, "notes_on_the_results": {"notes": ["Sound, from the elastic constants by VASP's optB88-vdW: in a polycrystal 4.60 km/s lengthwise and 2.20 in shear, from a bulk modulus of 96.8 GPa, a shear modulus of 31.7 GPa and a density of 6.56 g/cm³. Its acoustic impedance is 30.2 MRayl.", "The three waves' speeds in km/s are 4.69, 2.42 and 1.85 along a; 5.02, 1.85 and 1.85 along c. Over all directions they range from 1.85 to 5.02.", "Debye temperature: 257 K, from a mean speed of 2.46 km/s, which is over the single crystal's directions and weights the slowest waves most.", "Cahill's model gives 0.58 W/(m K) at 300 K for the conductivity that its lattice would have as a glass, which is roughly the least that it could have.", "In optB88-vdW it is a metal, whose electrons carry and scatter heat, so Slack's estimate is left out."]}, "run_times": {"this_calculation": ["The learned potential PET-OMat, finite-difference Hessian to precondition DFT's relaxation, 4 runs (2 atoms): 1 to 11 s each on 4 vCPUs (AMD EPYC), summing to 24 s.", "VASP, optB88-vdW relaxation in a fixed cell for the elastic constants, 4 runs (2 atoms, 10,000 k-points): from 66 s (1 step) to 19 min (5 steps) on 16 vCPUs (AMD EPYC), summing to 37 min.", "Together these used 10 vCPU-hours."]}}